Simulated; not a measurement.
{"formula": "Pd2PtGe", "space_group": "Fmmm", "property": "Bader charges", "method": {"name": "r²SCAN, with Bader's analysis of the density", "program": "our DFT code", "known_error": "In our tests on over 100 crystals, our DFT code's and VASP's mean charges of an element differed by 0.01 e in the median, and by about 0.3 e at most, in perchlorates, where our DFT code's match a calculation with all the electrons."}, "notes": ["A Bader charge is not an oxidation state: in a salt it's usually smaller, and in an alloy it also counts how the atoms share the space.", "Our own script averages the atoms' charges, and gives any maximum of the density on a bond between two like atoms of a non-metal or metalloid to those atoms.", "Electrons between the atoms, as in an electride, count as an atom's unless the density has a maximum there.", "The values leave out spin–orbit coupling."], "values": {"mean_charges_e": {"Pd": -0.11, "Pt": -0.46, "Ge": 0.68}, "mean_basin_volumes_Å3": {"Pd": 15.2, "Pt": 17.5, "Ge": 12.3}}, "structure": {"cell": {"a": 7.765, "b": 7.771, "c": 7.976}, "sites": [["Pd", "8f", 0.25, 0.25, 0.25], ["Pd", "8g", 0.189, 0, 0], ["Pt", "8h", 0, 0.3074, 0], ["Ge", "8i", 0, 0, 0.2528]], "relaxed_in": "r²SCAN", "starting_structure": "a calculated one, made by putting other elements into a structure from the Materials Project or the Crystallography Open Database and relaxing it with the learned potential PET-OMat"}, "ground_state": {"method": "r²SCAN", "program": "our DFT code", "energy_above_hull_meV_per_atom": 16, "magnetic_order": "none"}, "run_times": {"this_property": ["Our DFT code, r²SCAN single point with Bader charges (8 atoms, 9×9×9 k-mesh): 28 s on 4 vCPUs (AMD EPYC)."]}}